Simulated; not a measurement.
{"series": "A molecule breaks one of a surface atom's bonds (the etchant: H₂O; the proton's relay: none; the surface: Ge(110), with one H on each top Ge atom; the site: 1; the atom's end groups at first: F; the kind of bond: one to the solid; the earlier steps' gas: HF)", "what_changes": "the number of earlier steps on that atom, and where an atom has unlike bonds the one that breaks", "about": "These values are gathered from the members' own records, and the series may have further members that aren't given here. A pair of members is compared in the methods that have both. The methods disagree on it if two put it in opposite orders, each by more than any stated margin, and it's otherwise too close to tell if one is within that margin. Signs are counted likewise. A percentage is null where the mean size is within the margin. Agreement between methods doesn't show that they're right.", "quantities": [{"quantity": "the barrier from the lowest earlier minimum on the surface to the saddle, in eV", "methods_and_checks": ["Plane-wave PAW DFT on slabs in VASP 6.6.1, with no zero-point terms. A learned potential proposed the structures, r²SCAN+rVV10 converged them, and any other method is a single point on those. Where 17 saddles from the same search were set against experiments, mostly for small molecules on silicon and metals, r²SCAN+rVV10's energy from the gas was off by 0.38 eV on average (70% of their mean size), and too low in 16. Against seven measured activation energies of eliminations from silanes, halodisilanes and germanes in the gas, r²SCAN+rVV10 with zero-point terms was off by 0.18 eV on average (8%), and missed our mark on the changes between like reactions (0.28 eV off, or about 100% of their mean size). On those molecules ωB97M-V (7%) and CCSD(T) (5%) met our marks. The highest step of one atom's removal didn't predict the measured activation energies of eight whole etches of Si and SiO₂, and missed our mark. Three of those, all by halogens or their atoms, had a stage for which no path to a stable product was found, and the other five were off by 0.8 eV on average (about 80%). These checks, and any counts of repeated searches, are from calculations in our DFT code, another code. The quickest 26 of 28 steps that were searched afresh in both codes had the same sort of outcome, though in one a search found only a part of the path. Their r²SCAN+rVV10 barriers and other energies differed by a mean 0.018 eV (under 2%), and by at most 0.05 eV but for two reaction energies (0.13 and 0.28 eV), whose searches probably found different products. The other 2 weren't compared. RPBE has no dispersion term, so can put a state that dispersion binds, as it does a large adsorbed molecule, far too high. The methods' agreement is therefore also counted without it. A value “on a cluster” is a hybrid's on the slab, corrected to the named method on a cluster that is cut from it, and so isn't independent of that hybrid's."]}, {"quantity": "the largest rise on the whole way from the reactants to the products, any desorption included, in eV", "methods_and_checks": ["Plane-wave PAW DFT on slabs in VASP 6.6.1, with no zero-point terms. A learned potential proposed the structures, r²SCAN+rVV10 converged them, and any other method is a single point on those. Where 17 saddles from the same search were set against experiments, mostly for small molecules on silicon and metals, r²SCAN+rVV10's energy from the gas was off by 0.38 eV on average (70% of their mean size), and too low in 16. Against seven measured activation energies of eliminations from silanes, halodisilanes and germanes in the gas, r²SCAN+rVV10 with zero-point terms was off by 0.18 eV on average (8%), and missed our mark on the changes between like reactions (0.28 eV off, or about 100% of their mean size). On those molecules ωB97M-V (7%) and CCSD(T) (5%) met our marks. The highest step of one atom's removal didn't predict the measured activation energies of eight whole etches of Si and SiO₂, and missed our mark. Three of those, all by halogens or their atoms, had a stage for which no path to a stable product was found, and the other five were off by 0.8 eV on average (about 80%). These checks, and any counts of repeated searches, are from calculations in our DFT code, another code. The quickest 26 of 28 steps that were searched afresh in both codes had the same sort of outcome, though in one a search found only a part of the path. Their r²SCAN+rVV10 barriers and other energies differed by a mean 0.018 eV (under 2%), and by at most 0.05 eV but for two reaction energies (0.13 and 0.28 eV), whose searches probably found different products. The other 2 weren't compared. RPBE has no dispersion term, so can put a state that dispersion binds, as it does a large adsorbed molecule, far too high. The methods' agreement is therefore also counted without it. A value “on a cluster” is a hybrid's on the slab, corrected to the named method on a cluster that is cut from it, and so isn't independent of that hybrid's."]}, {"quantity": "the saddle's energy from the gas, in eV", "methods_and_checks": ["Plane-wave PAW DFT on slabs in VASP 6.6.1, with no zero-point terms. A learned potential proposed the structures, r²SCAN+rVV10 converged them, and any other method is a single point on those. Where 17 saddles from the same search were set against experiments, mostly for small molecules on silicon and metals, r²SCAN+rVV10's energy from the gas was off by 0.38 eV on average (70% of their mean size), and too low in 16. Against seven measured activation energies of eliminations from silanes, halodisilanes and germanes in the gas, r²SCAN+rVV10 with zero-point terms was off by 0.18 eV on average (8%), and missed our mark on the changes between like reactions (0.28 eV off, or about 100% of their mean size). On those molecules ωB97M-V (7%) and CCSD(T) (5%) met our marks. The highest step of one atom's removal didn't predict the measured activation energies of eight whole etches of Si and SiO₂, and missed our mark. Three of those, all by halogens or their atoms, had a stage for which no path to a stable product was found, and the other five were off by 0.8 eV on average (about 80%). These checks, and any counts of repeated searches, are from calculations in our DFT code, another code. The quickest 26 of 28 steps that were searched afresh in both codes had the same sort of outcome, though in one a search found only a part of the path. Their r²SCAN+rVV10 barriers and other energies differed by a mean 0.018 eV (under 2%), and by at most 0.05 eV but for two reaction energies (0.13 and 0.28 eV), whose searches probably found different products. The other 2 weren't compared. RPBE has no dispersion term, so can put a state that dispersion binds, as it does a large adsorbed molecule, far too high. The methods' agreement is therefore also counted without it. A value “on a cluster” is a hybrid's on the slab, corrected to the named method on a cluster that is cut from it, and so isn't independent of that hybrid's."]}, {"quantity": "the adsorption energy, in eV", "methods_and_checks": ["Plane-wave PAW DFT on slabs in VASP 6.6.1, with no zero-point terms. A learned potential proposed the structures, r²SCAN+rVV10 converged them, and any other method is a single point on those. Where 17 saddles from the same search were set against experiments, mostly for small molecules on silicon and metals, r²SCAN+rVV10's energy from the gas was off by 0.38 eV on average (70% of their mean size), and too low in 16. Against seven measured activation energies of eliminations from silanes, halodisilanes and germanes in the gas, r²SCAN+rVV10 with zero-point terms was off by 0.18 eV on average (8%), and missed our mark on the changes between like reactions (0.28 eV off, or about 100% of their mean size). On those molecules ωB97M-V (7%) and CCSD(T) (5%) met our marks. The highest step of one atom's removal didn't predict the measured activation energies of eight whole etches of Si and SiO₂, and missed our mark. Three of those, all by halogens or their atoms, had a stage for which no path to a stable product was found, and the other five were off by 0.8 eV on average (about 80%). These checks, and any counts of repeated searches, are from calculations in our DFT code, another code. The quickest 26 of 28 steps that were searched afresh in both codes had the same sort of outcome, though in one a search found only a part of the path. Their r²SCAN+rVV10 barriers and other energies differed by a mean 0.018 eV (under 2%), and by at most 0.05 eV but for two reaction energies (0.13 and 0.28 eV), whose searches probably found different products. The other 2 weren't compared. RPBE has no dispersion term, so can put a state that dispersion binds, as it does a large adsorbed molecule, far too high. The methods' agreement is therefore also counted without it. A value “on a cluster” is a hybrid's on the slab, corrected to the named method on a cluster that is cut from it, and so isn't independent of that hybrid's."], "members": [{"member": "0, (*Ge)(*GeH)₂GeF, bond to *Ge (a back bond)", "r²SCAN+rVV10": -0.32, "HSE06-D3(BJ)": -0.28, "rev-vdW-DF2": -0.28, "RPBE": -0.04, "ωB97M-V on a cluster": -0.27}, {"member": "0, (*Ge)(*GeH)₂GeF, bond to *GeH (a chain bond)", "r²SCAN+rVV10": -0.32, "HSE06-D3(BJ)": -0.28, "rev-vdW-DF2": -0.29, "RPBE": -0.06, "ωB97M-V on a cluster": -0.29}, {"member": "1, (*Ge)(*GeH)GeF₂, bond to *Ge (a back bond)", "note": "Its own record lists a doubt. Earlier steps pressed their atoms into a tight place, and the value includes the relief of any strain there.", "r²SCAN+rVV10": -0.29, "HSE06-D3(BJ)": -0.25, "rev-vdW-DF2": -0.21, "RPBE": 0.06, "ωB97M-V on a cluster": -0.19}, {"member": "1, (*Ge)(*GeH)GeF₂, bond to *GeH (a chain bond)", "note": "Earlier steps pressed their atoms into a tight place, and the value includes the relief of any strain there.", "r²SCAN+rVV10": -0.33, "HSE06-D3(BJ)": -0.27, "rev-vdW-DF2": -0.28, "RPBE": -0.04, "ωB97M-V on a cluster": -0.3}, {"member": "2, (*Ge)GeF₃, bond to *Ge (a back bond)", "note": "Its own record lists a doubt. Earlier steps left its group in a pit, and the value includes the relief of any strain there.", "r²SCAN+rVV10": -0.27, "HSE06-D3(BJ)": -0.24, "rev-vdW-DF2": -0.25, "RPBE": -0.03, "ωB97M-V on a cluster": -0.24}], "agreement": {"margin": 0.03, "all methods but RPBE and ωB97M-V on a cluster": {"on_each_member's_sign": {"agree": 5, "disagree": 0}, "on_each_pair's_order": {"agree": 1, "disagree": 0, "too_close_to_tell": 9}}, "all methods": {"on_each_member's_sign": {"agree": 3, "disagree": 1, "too_close_to_tell": 1}, "on_each_pair's_order": {"agree": 0, "disagree": 0, "too_close_to_tell": 10}}, "HSE06-D3(BJ) against r²SCAN+rVV10": {"on_each_member's_sign": {"agree": 5, "disagree": 0}, "on_each_pair's_order": {"agree": 2, "disagree": 0, "too_close_to_tell": 8}, "mean_difference": 0.042, "mean_absolute_difference_as_percent_of_the_mean_size": 13.7, "mean_absolute_difference_in_changes_between_members_as_percent_of_their_mean_size": 40.0}, "rev-vdW-DF2 against r²SCAN+rVV10": {"on_each_member's_sign": {"agree": 5, "disagree": 0}, "on_each_pair's_order": {"agree": 2, "disagree": 0, "too_close_to_tell": 8}, "mean_difference": 0.044, "mean_absolute_difference_as_percent_of_the_mean_size": 14.4, "mean_absolute_difference_in_changes_between_members_as_percent_of_their_mean_size": 93.3}, "RPBE against r²SCAN+rVV10": {"on_each_member's_sign": {"agree": 3, "disagree": 1, "too_close_to_tell": 1}, "on_each_pair's_order": {"agree": 1, "disagree": 0, "too_close_to_tell": 9}, "mean_difference": 0.284, "mean_absolute_difference_as_percent_of_the_mean_size": 92.8, "mean_absolute_difference_in_changes_between_members_as_percent_of_their_mean_size": 166.7}, "ωB97M-V on a cluster against r²SCAN+rVV10": {"on_each_member's_sign": {"agree": 5, "disagree": 0}, "on_each_pair's_order": {"agree": 3, "disagree": 0, "too_close_to_tell": 7}, "mean_difference": 0.048, "mean_absolute_difference_as_percent_of_the_mean_size": 15.7, "mean_absolute_difference_in_changes_between_members_as_percent_of_their_mean_size": 106.7}}}, {"quantity": "the reaction energy, in eV", "methods_and_checks": ["Plane-wave PAW DFT on slabs in VASP 6.6.1, with no zero-point terms. A learned potential proposed the structures, r²SCAN+rVV10 converged them, and any other method is a single point on those. Where 17 saddles from the same search were set against experiments, mostly for small molecules on silicon and metals, r²SCAN+rVV10's energy from the gas was off by 0.38 eV on average (70% of their mean size), and too low in 16. Against seven measured activation energies of eliminations from silanes, halodisilanes and germanes in the gas, r²SCAN+rVV10 with zero-point terms was off by 0.18 eV on average (8%), and missed our mark on the changes between like reactions (0.28 eV off, or about 100% of their mean size). On those molecules ωB97M-V (7%) and CCSD(T) (5%) met our marks. The highest step of one atom's removal didn't predict the measured activation energies of eight whole etches of Si and SiO₂, and missed our mark. Three of those, all by halogens or their atoms, had a stage for which no path to a stable product was found, and the other five were off by 0.8 eV on average (about 80%). These checks, and any counts of repeated searches, are from calculations in our DFT code, another code. The quickest 26 of 28 steps that were searched afresh in both codes had the same sort of outcome, though in one a search found only a part of the path. Their r²SCAN+rVV10 barriers and other energies differed by a mean 0.018 eV (under 2%), and by at most 0.05 eV but for two reaction energies (0.13 and 0.28 eV), whose searches probably found different products. The other 2 weren't compared. RPBE has no dispersion term, so can put a state that dispersion binds, as it does a large adsorbed molecule, far too high. The methods' agreement is therefore also counted without it. A value “on a cluster” is a hybrid's on the slab, corrected to the named method on a cluster that is cut from it, and so isn't independent of that hybrid's."], "members": [{"member": "0, (*Ge)(*GeH)₂GeF, bond to *Ge (a back bond)", "r²SCAN+rVV10": 0.27, "HSE06-D3(BJ)": 0.42, "rev-vdW-DF2": 0.3, "RPBE": 0.57, "ωB97M-V on a cluster": 0.31}, {"member": "0, (*Ge)(*GeH)₂GeF, bond to *GeH (a chain bond)", "r²SCAN+rVV10": 0.67, "HSE06-D3(BJ)": 0.84, "rev-vdW-DF2": 0.79, "RPBE": 1.36, "ωB97M-V on a cluster": 0.76}, {"member": "1, (*Ge)(*GeH)GeF₂, bond to *Ge (a back bond)", "note": "Its own record lists a doubt. Earlier steps pressed their atoms into a tight place, and the value includes the relief of any strain there.", "r²SCAN+rVV10": -0.26, "HSE06-D3(BJ)": -0.19, "rev-vdW-DF2": -0.2, "RPBE": -0.21, "ωB97M-V on a cluster": -0.29}, {"member": "1, (*Ge)(*GeH)GeF₂, bond to *GeH (a chain bond)", "note": "Earlier steps pressed their atoms into a tight place, and the value includes the relief of any strain there.", "r²SCAN+rVV10": 0.31, "HSE06-D3(BJ)": 0.46, "rev-vdW-DF2": 0.43, "RPBE": 1.0, "ωB97M-V on a cluster": 0.34}, {"member": "2, (*Ge)GeF₃, bond to *Ge (a back bond)", "note": "Its own record lists a doubt. Earlier steps left its group in a pit, and the value includes the relief of any strain there.", "r²SCAN+rVV10": -0.16, "HSE06-D3(BJ)": -0.16, "rev-vdW-DF2": -0.14, "RPBE": -1.04, "ωB97M-V on a cluster": -0.22}], "agreement": {"margin": 0.03, "all methods but RPBE and ωB97M-V on a cluster": {"on_each_member's_sign": {"agree": 5, "disagree": 0}, "on_each_pair's_order": {"agree": 9, "disagree": 0, "too_close_to_tell": 1}}, "all methods": {"on_each_member's_sign": {"agree": 5, "disagree": 0}, "on_each_pair's_order": {"agree": 8, "disagree": 1, "too_close_to_tell": 1}}, "HSE06-D3(BJ) against r²SCAN+rVV10": {"on_each_member's_sign": {"agree": 5, "disagree": 0}, "on_each_pair's_order": {"agree": 9, "disagree": 0, "too_close_to_tell": 1}, "mean_difference": 0.108, "mean_absolute_difference_as_percent_of_the_mean_size": 32.3, "mean_absolute_difference_in_changes_between_members_as_percent_of_their_mean_size": 18.0}, "rev-vdW-DF2 against r²SCAN+rVV10": {"on_each_member's_sign": {"agree": 5, "disagree": 0}, "on_each_pair's_order": {"agree": 10, "disagree": 0}, "mean_difference": 0.07, "mean_absolute_difference_as_percent_of_the_mean_size": 21.0, "mean_absolute_difference_in_changes_between_members_as_percent_of_their_mean_size": 12.4}, "RPBE against r²SCAN+rVV10": {"on_each_member's_sign": {"agree": 5, "disagree": 0}, "on_each_pair's_order": {"agree": 9, "disagree": 1}, "mean_difference": 0.17, "mean_absolute_difference_as_percent_of_the_mean_size": 156.3, "mean_absolute_difference_in_changes_between_members_as_percent_of_their_mean_size": 162.2}, "ωB97M-V on a cluster against r²SCAN+rVV10": {"on_each_member's_sign": {"agree": 5, "disagree": 0}, "on_each_pair's_order": {"agree": 9, "disagree": 0, "too_close_to_tell": 1}, "mean_difference": 0.014, "mean_absolute_difference_as_percent_of_the_mean_size": 15.0, "mean_absolute_difference_in_changes_between_members_as_percent_of_their_mean_size": 15.9}}}]}